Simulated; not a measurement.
{"formula": "RbYbS2", "space_group": "R-3m", "property": "magnetic ground state among collinear orders", "method": {"name": "r²SCAN+rVV10", "program": "dft", "known_error": "On compounds of Ce, Yb and the actinides in our tests, it told rightly whether a magnet has a net moment or is an antiferromagnet in 29 of 41, and gave moments to 30 of 43 that have no magnetic order."}, "notes": ["The moments are spins alone, and a site's is that within a sphere whose radius is about 0.4 of its atom's shortest bond.", "The values with spin–orbit coupling rest on a further run, with no atom moved and the spins started along c. All the others leave it out.", "r²SCAN binds trivalent Yb too weakly, by about 0.6 eV for each Yb atom beyond its usual error, and divalent YbCl₂ by 0.4, in our tests against measurement. It also puts Yb's filled 4f levels too high, which narrows the gap of a compound of divalent Yb or closes it.", "r²SCAN+rVV10 can give a metal moments that are too large, or that the real one lacks, and can choose the wrong order."], "caution": "Some of these results are doubtful; see the notes after them.", "structure": {"cell": {"a": 4.018, "c": 22.567}, "sites": [["Rb", "3a", 0, 0, 0], ["Yb", "3b", 0, 0, 0.5], ["S", "6c", 0, 0, 0.2298]], "relaxed_in": "r²SCAN+rVV10", "starting_structure": "a measured one from the Crystallography Open Database"}, "values": {"magnetic_order": "antiferromagnetic", "kind_of_order_is_decided_in_this_method": true, "net_moment_μB_per_formula_unit": 0.0, "site_moments_μB": {"Yb": [0.77, -0.77]}, "with_spin_orbit": {"sizes_of_spin_moments_μB": {"Yb": 0.7}}, "without_it_on_the_same_k_points": {"sizes_of_spin_moments_μB": {"Yb": 0.77}}, "list_of_orders": [{"order": "the ground state's order (spins opposed in 2/3 of the Yb–Yb pairs at 4.02 Å, 1/3 at 6.96 Å and 1/3 at 7.87 Å)", "energy_meV_per_magnetic_atom": -5.5}, {"order": "spins opposed in 2/3 of the Yb–Yb pairs at 4.02 Å, 2/3 at 6.96 Å and 2/3 at 7.87 Å", "energy_meV_per_magnetic_atom": -5.3}, {"order": "spins opposed in 2/3 of the Yb–Yb pairs at 4.02 Å, 2/3 at 6.96 Å and 1/3 at 7.87 Å", "energy_meV_per_magnetic_atom": -5.0}, {"order": "spins opposed in none of the Yb–Yb pairs at 4.02 Å, none at 6.96 Å and all at 7.87 Å", "energy_meV_per_magnetic_atom": -0.5}, {"order": "parallel spins", "energy_meV_per_magnetic_atom": 0}]}, "ground_state": {"method": "r²SCAN+rVV10", "program": "dft", "energy_above_hull_meV_per_atom": 1}, "notes_on_the_results": {"notes": ["By their coarse meshes of k-points, the list's energies can be several meV off.", "Spins are opposed in 2/3 of the Yb–Yb pairs at 4.02 Å. The spins form (110) layers 2.0 Å apart, two up and two down.", "This is the lowest state found from ten collinear starts. The list's distances and energies, per Yb, are from rougher runs with fewer k-points, on the structure relaxed from parallel spins. With the full k-points, and relaxed only where that promised a gain, this state lies 5.4 meV per Yb below parallel spins. Relaxing this order promised next to no gain, so its structure is the one to which the parallel start relaxed. The list leaves out the state without moments, which lies at +266.", "With an open 4f shell on Yb, the crystal may really have a gap: in our tests r²SCAN left none in NaYbS₂, to which HSE06 gave 2.2 eV."]}}